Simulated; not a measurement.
{"material": "amorphous Ge₁₃Te₅₂S₃₅", "family": "selector and phase-change alloys", "design": {"base": "Te", "second": "Ge", "second_percent": 13, "third": "S", "third_percent": 35, "fourth": null, "fourth_percent": 0}, "nominal_atomic_percent": {"Ge": 13.0, "S": 35.0, "Te": 52.0}, "method": "A learned potential (a NEP) cooled 6 melts of about 100 atoms (starting temperature 1200 K) at 0.7 K/ps, under 0.3 GPa, and another, PET-MAD, annealed them. r²SCAN+rVV10 then relaxed each glass's atoms and volume at 0 K. The melts were cooled under a load, which was chosen to bring six trial glasses near their measured densities. So fast a quench leaves more disorder than a real glass has, and the composition may really crystallise or unmix. VASP then calculated the cells in r²SCAN+rVV10 at one k-point, without spin. A cell counts as relaxed if no force is over 0.15 eV/Å. A learned potential proposes how the ions follow a strain or a field, and directions in which it slides are pinned. That can leave one cell's modulus a fifth too high. The moduli are Voigt's averages, an upper bound. Neighbours are counted within 0.4 Å of the sum of their covalent radii but not across four-membered rings, and their means are over the atoms. The mean bond length averages each kind of bond's median. The formation energy is from the elements' crystals and molecules, whose runs had their own cutoff and k-meshes, with no correction. The electrons' responses are plain r²SCAN's. The spectrum is of independent electrons on a finer mesh, with the empty bands raised by HSE06's shift. Tauc's line is fitted where α is 100,000 to 400,000 per cm. The index is at 1550 nm, from that spectrum alone. The index leaves out the defects' absorption, below the Tauc gap or under 0.25 eV in r²SCAN. A nearly gapless cell's index can be a fifth from the others'.", "check_against_measurements": {"summary": "Against measurements on chalcogenide films and glasses, this method's mean error, and its root-mean-square error in a change, were: density 3% low and 4% (32 cases, and 1 with no value); Young's modulus 14% low and 20% (32 cases); index 7% high and 11% (18 cases); dielectric constant κ 4% high and 24% (8 cases, and 2 with no value); Tauc gap 22% low and 29% (27 cases). Over amorphous materials of all sorts, they were 1% high and 2% for 50 bond lengths, and 1% high and 13% for 53 coordination numbers. Between like materials the Tauc gap did no better than predicting no change. There were too few cases to judge dielectric constant κ. No formation energy or thermal conductivity was compared.", "properties": {"density": {"bar": "met", "least_change_taken_as_resolved": "10%"}, "Young's modulus": {"bar": "missed, with an error in a change of 20%, against a bar of 13% and 44% for predicting no change", "least_change_taken_as_resolved": "22%"}, "refractive index": {"bar": "missed, with an error in a change of 11%, against a bar of 3.5% and 22% for predicting no change", "least_change_taken_as_resolved": "13%"}, "mean bond length": {"bar": "missed, with an error in a change of 2.7% among films, against a bar of 2% and 22% for predicting no change", "least_change_taken_as_resolved": "4%"}, "mean coordination number": {"bar": "missed, with an error in a change of 13% (15% among films), against a bar of 10% and 69% for predicting no change", "least_change_taken_as_resolved": "17%"}}, "failed": {"Tauc gap, between like materials": "an error in a change of 29%, against a bar of 9% and 24% for predicting no change"}}, "remarks": ["Tauc's line is fitted to the cells' mean r²SCAN spectrum of independent electrons, raised by that much, where α is 100,000 to 400,000 cm⁻¹."], "density_g_per_cm3": {"mean": 4.525, "standard_error": 0.03, "cells": 6}, "youngs_modulus_gpa": {"mean": 18.364, "standard_error": 0.703, "cells": 6}, "refractive_index": {"mean": 3.472, "standard_error": 0.086, "cells": 4}, "static_dielectric_constant": {"mean": 19.07, "standard_error": 2.737, "cells": 2}, "tauc_gap_ev": {"mean": 0.963, "standard_error": 0.054, "cells": 4}, "mean_coordination": {"mean": 2.363, "standard_error": 0.016, "cells": 6}, "mean_bond_length_angstrom": {"mean": 2.511, "standard_error": 0.004, "cells": 6}, "formation_energy_ev_per_atom": {"mean": -0.027, "standard_error": 0.003, "cells": 6}, "reuss_lower_bound_on_youngs_modulus_gpa": 17.064, "neighbours": {"Ge": {"S": {"number": 3.667, "median_distance_angstrom": 2.24}, "Te": {"number": 0.333, "median_distance_angstrom": 2.607}}, "S": {"Ge": {"number": 1.362, "median_distance_angstrom": 2.24}, "S": {"number": 0.076, "median_distance_angstrom": 2.048}, "Te": {"number": 0.524, "median_distance_angstrom": 2.456}}, "Te": {"Ge": {"number": 0.083, "median_distance_angstrom": 2.607}, "S": {"number": 0.353, "median_distance_angstrom": 2.456}, "Te": {"number": 1.788, "median_distance_angstrom": 2.816}}}, "spectrum": {"note": "Near and below the gap it includes the defect states that so fast a quench leaves.", "photon_energy_ev": [0.5, 1.0, 1.5, 2.0, 2.5, 3.0, 3.5, 4.0], "epsilon_2": [17.191, 2.349, 4.692, 9.116, 11.562, 11.539, 10.06, 7.987]}, "notes_on_the_results": {"remarks": ["Cell 1 gave no response to a field. Its gap in r²SCAN is under 0.25 eV, which is too narrow for a finite field.", "Cell 2 gave no response to a field. Its gap in r²SCAN is under 0.25 eV, which is too narrow for a finite field.", "HSE06's highest filled and lowest empty levels at Γ, which may be a defect's, lie 0.38, 0.20, 1.02, 1.07 eV apart in the cells. It puts the six levels on each side of the gap 0.36 eV further apart, on average, than r²SCAN does.", "The cells' own indices are 3.711, 3.447, 3.377, 3.339, and those cells' mean density is 4.518 g/cm³."]}, "run_times": ["melt and quench on a learned NEP in LAMMPS, and an anneal on PET-MAD-S 1.6, 6 runs (100 atoms): 1,082 to 1,333 s each on 4 vCPUs (AMD EPYC).", "r²SCAN+rVV10 relaxation in VASP, 6 runs (100 atoms): 781 to 1,694 s each on 16 vCPUs (AMD EPYC, Intel Xeon).", "r²SCAN response to a field in VASP, with no result, 2 runs: 171 to 184 s each on 16 vCPUs (AMD EPYC).", "r²SCAN+rVV10 elastic constants in VASP, 6 runs (100 atoms): 1,183 to 1,675 s each on 16 vCPUs (AMD EPYC, Intel Xeon).", "HSE06 levels in VASP, 4 runs (100 atoms): 162 to 229 s each on 16 vCPUs (AMD EPYC, Intel Xeon).", "r²SCAN optical spectrum in VASP, 4 runs (100 atoms): 566 to 1,034 s each on 16 vCPUs (AMD EPYC, Intel Xeon).", "r²SCAN response to a field in VASP, 2 runs (100 atoms): 3,212 to 6,219 s each on 16 vCPUs (AMD EPYC).", "r²SCAN+rVV10 force constants in VASP, 2 runs (100 atoms): 552 to 913 s each on 16 vCPUs (AMD EPYC, Intel Xeon)."]}